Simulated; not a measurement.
{"material": "amorphous GaLaO₃ on GaN", "family": "amorphous insulators on GaN and silicon carbide", "design": {"channel": "GaN", "host": "Ga", "guest": "La", "share": 0.5, "nitrogen": 0}, "what": "one periodic stack of amorphous GaLaO₃ and GaN(0001), with two interfaces", "formula": "Ga142La22H18N120O75", "method": "Quenched from the melt with the learned potential PET-MAD, and partly relaxed in r²SCAN with the channel's inner planes held. The barriers use this stack's line-up, HSE06 edges for the channel, and dielectric-dependent PBE0 edges for the vibrating glass. The channel is two mirrored halves, whose backs are capped with hydrogen and face each other across a gap.", "check_against_measurements": {"summary": "Barriers for holes were compared with 18 photoemission values from three groups, mostly of simple oxides on GaN. A change of insulator within one group's values was 0.63 eV off, against 1.03 eV for predicting no change, but among the metal oxides alone it was hardly better than predicting no change. Barriers for electrons failed the same check (1.6 eV off, no better than no change), and oxynitrides, the interface's own dipole and the other properties are unchecked.", "properties": {"barrier for holes": {"bar": "missed, with an error in a change of 0.63 eV, where 0.5 was allowed and predicting no change gives 1.03", "least_change_taken_as_resolved": "0.65 eV"}}, "failed": {"barrier for electrons": "an error in a change of 1.63 eV, against a bar of 0.50 and 1.60 for predicting no change"}}, "known_limit": "Against 12 measured cases on GaN and SiC, ten of this method's conduction edges were within about 0.8 eV, as often high as low. MgO's was about 3 eV too low, and that of an oxide of Al and Ti 1.5 eV too high. So a change in the barrier for electrons between insulators was no better than predicting none.", "caveats": ["By our own rule, a cell is partly crystallised if its cations' strongest Bragg peak is over half a perfect crystal's. Glassy ones have 0.15 to 0.4 of it, and some lie between.", "The hybrid's gaps of these glasses can miss those of real films by about 2 eV either way. Silica's is 9.9 eV against a measured 8.9 (Afanas'ev and Stesmans, 2000), and MgO's barriers on GaN are 2.3 eV for holes and 0.1 for electrons, against a measured 1.2 and 2.8 (Supardan and colleagues, 2019)."], "against_photoemission": "This very pair wasn't compared. In the check's Ga₂O₃ on GaN, the insulator's conduction edge over the channel's valence edge is 0.38 eV below one group's measured value, and the barrier for holes is within 0.1 eV of one group's measured value. In the check's La₂O₃ on GaN, the barrier for holes is 0.97 eV below one group's measured value. This design may miss by another amount.", "quench_ps": 13.8, "partly_crystallised": false, "strongest_bragg_peak_of_the_cations": 0.272, "barriers_ev": {"electrons": 1.041, "holes": 1.081}, "r2scan_gap_at_one_k_point_ev": 2.295, "largest_force_left_ev_angstrom": 0.048, "structure_from_learned_potential": {"lattice_angstrom": [[9.567, 5.524, 0.0], [-9.567, 5.524, 0.0], [0.0, 0.0, 46.932]], "sites_fractional": [["Ga", 0.9912, 0.4887, 0.5991], ["Ga", 0.1558, 0.8261, 0.6023], ["Ga", 0.9961, 0.9959, 0.5885], ["Ga", 0.1631, 0.335, 0.5988], ["Ga", 0.3349, 0.6699, 0.5993], ["Ga", 0.3272, 0.1566, 0.5965], ["Ga", 0.4945, 0.4958, 0.5952], ["Ga", 0.6645, 0.8244, 0.5965], ["Ga", 0.4961, 0.9976, 0.599], ["Ga", 0.6609, 0.3289, 0.5981], ["Ga", 0.8248, 0.6606, 0.5972], ["Ga", 0.8276, 0.1568, 0.5952], ["N", 0.1597, 0.6614, 0.5869], ["N", 0.3234, 0.9885, 0.5852], ["N", 0.1635, 0.1664, 0.584], ["N", 0.3285, 0.4994, 0.584], ["N", 0.5017, 0.8344, 0.5842], ["N", 0.4934, 0.3261, 0.584], ["N", 0.6606, 0.6583, 0.5823], ["N", 0.8285, 0.9924, 0.582], ["N", 0.6618, 0.1631, 0.5836], ["N", 0.8293, 0.4955, 0.5843], ["N", 0.994, 0.8271, 0.5838], ["N", 0.9965, 0.3273, 0.5841], ["Ga", 0.1658, 0.6661, 0.5441], ["Ga", 0.332, 0.9973, 0.5432], ["Ga", 0.1686, 0.1694, 0.5415], ["Ga", 0.3327, 0.5008, 0.5425], ["Ga", 0.4999, 0.8337, 0.5428], ["Ga", 0.5002, 0.3327, 0.5423], ["Ga", 0.6663, 0.6659, 0.5415], ["Ga", 0.8308, 0.9991, 0.5406], ["Ga", 0.665, 0.1661, 0.5425], ["Ga", 0.833, 0.4988, 0.5428], ["Ga", 0.0, 0.83, 0.5417], ["Ga", 0.0002, 0.3335, 0.5425], ["N", 0.0, 0.5, 0.5289], ["N", 0.1667, 0.8333, 0.5289], ["N", 0.0, 0.0, 0.5289], ["N", 0.1667, 0.3333, 0.5289], ["N", 0.3333, 0.6667, 0.5289], ["N", 0.3333, 0.1667, 0.5289], ["N", 0.5, 0.5, 0.5289], ["N", 0.6667, 0.8333, 0.5289], ["N", 0.5, 0.0, 0.5289], ["N", 0.6667, 0.3333, 0.5289], ["N", 0.8333, 0.6667, 0.5289], ["N", 0.8333, 0.1667, 0.5289], ["Ga", 0.0, 0.5, 0.4872], ["Ga", 0.1667, 0.8333, 0.4872], ["Ga", 0.0, 0.0, 0.4872], ["Ga", 0.1667, 0.3333, 0.4872], ["Ga", 0.3333, 0.6667, 0.4872], ["Ga", 0.3333, 0.1667, 0.4872], ["Ga", 0.5, 0.5, 0.4872], ["Ga", 0.6667, 0.8333, 0.4872], ["Ga", 0.5, 0.0, 0.4872], ["Ga", 0.6667, 0.3333, 0.4872], ["Ga", 0.8333, 0.6667, 0.4872], ["Ga", 0.8333, 0.1667, 0.4872], ["N", 0.1667, 0.6667, 0.4735], ["N", 0.3333, 1.0, 0.4735], ["N", 0.1667, 0.1667, 0.4735], ["N", 0.3333, 0.5, 0.4735], ["N", 0.5, 0.8333, 0.4735], ["N", 0.5, 0.3333, 0.4735], ["N", 0.6667, 0.6667, 0.4735], ["N", 0.8333, 1.0, 0.4735], ["N", 0.6667, 0.1667, 0.4735], ["N", 0.8333, 0.5, 0.4735], ["N", 0.0, 0.8333, 0.4735], ["N", 1.0, 0.3333, 0.4735], ["Ga", 0.1667, 0.6667, 0.4318], ["Ga", 0.3333, 1.0, 0.4318], ["Ga", 0.1667, 0.1667, 0.4318], ["Ga", 0.3333, 0.5, 0.4318], ["Ga", 0.5, 0.8333, 0.4318], ["Ga", 0.5, 0.3333, 0.4318], ["Ga", 0.6667, 0.6667, 0.4318], ["Ga", 0.8333, 1.0, 0.4318], ["Ga", 0.6667, 0.1667, 0.4318], ["Ga", 0.8333, 0.5, 0.4318], ["Ga", 0.0, 0.8333, 0.4318], ["Ga", 1.0, 0.3333, 0.4318], ["N", 0.0, 0.5, 0.4182], ["N", 0.1667, 0.8333, 0.4182], ["N", 0.0, 0.0, 0.4182], ["N", 0.1667, 0.3333, 0.4182], ["N", 0.3333, 0.6667, 0.4182], ["N", 0.3333, 0.1667, 0.4182], ["N", 0.5, 0.5, 0.4182], ["N", 0.6667, 0.8333, 0.4182], ["N", 0.5, 0.0, 0.4182], ["N", 0.6667, 0.3333, 0.4182], ["N", 0.8333, 0.6667, 0.4182], ["N", 0.8333, 0.1667, 0.4182], ["Ga", 0.0, 0.5, 0.3765], ["Ga", 0.1667, 0.8333, 0.3765], ["Ga", 0.0, 0.0, 0.3765], ["Ga", 0.1667, 0.3333, 0.3765], ["Ga", 0.3333, 0.6667, 0.3765], ["Ga", 0.3333, 0.1667, 0.3765], ["Ga", 0.5, 0.5, 0.3765], ["Ga", 0.6667, 0.8333, 0.3765], ["Ga", 0.5, 0.0, 0.3765], ["Ga", 0.6667, 0.3333, 0.3765], ["Ga", 0.8333, 0.6667, 0.3765], ["Ga", 0.8333, 0.1667, 0.3765], ["N", 0.1667, 0.6667, 0.3628], ["N", 0.3333, 1.0, 0.3628], ["N", 0.1667, 0.1667, 0.3628], ["N", 0.3333, 0.5, 0.3628], ["N", 0.5, 0.8333, 0.3628], ["N", 0.5, 0.3333, 0.3628], ["N", 0.6667, 0.6667, 0.3628], ["N", 0.8333, 1.0, 0.3628], ["N", 0.6667, 0.1667, 0.3628], ["N", 0.8333, 0.5, 0.3628], ["N", 0.0, 0.8333, 0.3628], ["N", 1.0, 0.3333, 0.3628], ["H", 0.3333, 1.0, 0.3411], ["H", 0.1667, 0.1667, 0.3411], ["H", 0.3333, 0.5, 0.3411], ["H", 0.5, 0.8333, 0.3411], ["H", 0.6667, 0.6667, 0.3411], ["H", 0.6667, 0.1667, 0.3411], ["H", 0.8333, 0.5, 0.3411], ["H", 0.0, 0.8333, 0.3411], ["H", 1.0, 0.3333, 0.3411], ["Ga", 0.9994, 0.5004, 0.0015], ["Ga", 0.1726, 0.8352, 0.9992], ["Ga", 0.999, 0.9943, 0.9999], ["Ga", 0.1666, 0.3351, 0.0023], ["Ga", 0.3329, 0.6697, 0.0012], ["Ga", 0.3327, 0.1651, 0.9978], ["Ga", 0.4998, 0.4977, 0.0019], ["Ga", 0.6673, 0.8295, 0.0008], ["Ga", 0.5028, 0.9995, 0.0011], ["Ga", 0.6638, 0.3328, 0.0005], ["Ga", 0.8344, 0.6661, 0.0001], ["Ga", 0.8306, 0.1643, 0.9994], ["N", 0.1663, 0.6666, 0.0144], ["N", 0.3357, 0.0008, 0.0134], ["N", 0.1658, 0.1645, 0.0126], ["N", 0.3344, 0.5022, 0.0147], ["N", 0.5027, 0.8332, 0.014], ["N", 0.4965, 0.3301, 0.014], ["N", 0.6684, 0.6647, 0.0139], ["N", 0.8337, 0.9991, 0.0135], ["N", 0.668, 0.168, 0.0141], ["N", 0.8302, 0.499, 0.014], ["N", 0.0025, 0.8306, 0.0136], ["N", 0.9964, 0.3311, 0.0136], ["Ga", 0.1667, 0.6671, 0.0556], ["Ga", 0.3334, 0.0002, 0.055], ["Ga", 0.1671, 0.1658, 0.0549], ["Ga", 0.3337, 0.5007, 0.0559], ["Ga", 0.5005, 0.8335, 0.0556], ["Ga", 0.4992, 0.3321, 0.0554], ["Ga", 0.6673, 0.6666, 0.0556], ["Ga", 0.8338, 0.0004, 0.0551], ["Ga", 0.6672, 0.1671, 0.0554], ["Ga", 0.8325, 0.4999, 0.0555], ["Ga", 0.0007, 0.8328, 0.0551], ["Ga", 0.999, 0.3327, 0.0555], ["N", 0.0, 0.5, 0.069], ["N", 0.1667, 0.8333, 0.069], ["N", 0.0, 0.0, 0.069], ["N", 0.1667, 0.3333, 0.069], ["N", 0.3333, 0.6667, 0.069], ["N", 0.3333, 0.1667, 0.069], ["N", 0.5, 0.5, 0.069], ["N", 0.6667, 0.8333, 0.069], ["N", 0.5, 0.0, 0.069], ["N", 0.6667, 0.3333, 0.069], ["N", 0.8333, 0.6667, 0.069], ["N", 0.8333, 0.1667, 0.069], ["Ga", 0.0, 0.5, 0.1107], ["Ga", 0.1667, 0.8333, 0.1107], ["Ga", 0.0, 0.0, 0.1107], ["Ga", 0.1667, 0.3333, 0.1107], ["Ga", 0.3333, 0.6667, 0.1107], ["Ga", 0.3333, 0.1667, 0.1107], ["Ga", 0.5, 0.5, 0.1107], ["Ga", 0.6667, 0.8333, 0.1107], ["Ga", 0.5, 0.0, 0.1107], ["Ga", 0.6667, 0.3333, 0.1107], ["Ga", 0.8333, 0.6667, 0.1107], ["Ga", 0.8333, 0.1667, 0.1107], ["N", 0.1667, 0.6667, 0.1243], ["N", 0.3333, 1.0, 0.1243], ["N", 0.1667, 0.1667, 0.1243], ["N", 0.3333, 0.5, 0.1243], ["N", 0.5, 0.8333, 0.1243], ["N", 0.5, 0.3333, 0.1243], ["N", 0.6667, 0.6667, 0.1243], ["N", 0.8333, 1.0, 0.1243], ["N", 0.6667, 0.1667, 0.1243], ["N", 0.8333, 0.5, 0.1243], ["N", 0.0, 0.8333, 0.1243], ["N", 1.0, 0.3333, 0.1243], ["Ga", 0.1667, 0.6667, 0.166], ["Ga", 0.3333, 1.0, 0.166], ["Ga", 0.1667, 0.1667, 0.166], ["Ga", 0.3333, 0.5, 0.166], ["Ga", 0.5, 0.8333, 0.166], ["Ga", 0.5, 0.3333, 0.166], ["Ga", 0.6667, 0.6667, 0.166], ["Ga", 0.8333, 1.0, 0.166], ["Ga", 0.6667, 0.1667, 0.166], ["Ga", 0.8333, 0.5, 0.166], ["Ga", 0.0, 0.8333, 0.166], ["Ga", 1.0, 0.3333, 0.166], ["N", 0.0, 0.5, 0.1797], ["N", 0.1667, 0.8333, 0.1797], ["N", 0.0, 0.0, 0.1797], ["N", 0.1667, 0.3333, 0.1797], ["N", 0.3333, 0.6667, 0.1797], ["N", 0.3333, 0.1667, 0.1797], ["N", 0.5, 0.5, 0.1797], ["N", 0.6667, 0.8333, 0.1797], ["N", 0.5, 0.0, 0.1797], ["N", 0.6667, 0.3333, 0.1797], ["N", 0.8333, 0.6667, 0.1797], ["N", 0.8333, 0.1667, 0.1797], ["Ga", 0.0, 0.5, 0.2214], ["Ga", 0.1667, 0.8333, 0.2214], ["Ga", 0.0, 0.0, 0.2214], ["Ga", 0.1667, 0.3333, 0.2214], ["Ga", 0.3333, 0.6667, 0.2214], ["Ga", 0.3333, 0.1667, 0.2214], ["Ga", 0.5, 0.5, 0.2214], ["Ga", 0.6667, 0.8333, 0.2214], ["Ga", 0.5, 0.0, 0.2214], ["Ga", 0.6667, 0.3333, 0.2214], ["Ga", 0.8333, 0.6667, 0.2214], ["Ga", 0.8333, 0.1667, 0.2214], ["N", 0.1667, 0.6667, 0.235], ["N", 0.3333, 1.0, 0.235], ["N", 0.1667, 0.1667, 0.235], ["N", 0.3333, 0.5, 0.235], ["N", 0.5, 0.8333, 0.235], ["N", 0.5, 0.3333, 0.235], ["N", 0.6667, 0.6667, 0.235], ["N", 0.8333, 1.0, 0.235], ["N", 0.6667, 0.1667, 0.235], ["N", 0.8333, 0.5, 0.235], ["N", 0.0, 0.8333, 0.235], ["N", 1.0, 0.3333, 0.235], ["H", 0.3333, 1.0, 0.2567], ["H", 0.1667, 0.1667, 0.2567], ["H", 0.3333, 0.5, 0.2567], ["H", 0.5, 0.8333, 0.2567], ["H", 0.6667, 0.6667, 0.2567], ["H", 0.6667, 0.1667, 0.2567], ["H", 0.8333, 0.5, 0.2567], ["H", 0.0, 0.8333, 0.2567], ["H", 1.0, 0.3333, 0.2567], ["O", 0.8237, 0.9607, 0.6941], ["La", 0.0648, 0.4937, 0.7386], ["O", 0.7367, 0.7173, 0.8011], ["Ga", 0.92, 0.0777, 0.7232], ["O", 0.2353, 0.6055, 0.8592], ["O", 0.2934, 0.6607, 0.7909], ["La", 0.3137, 0.5676, 0.6746], ["Ga", 0.4952, 0.1528, 0.9471], ["O", 0.1872, 0.3475, 0.6383], ["Ga", 0.7974, 0.2709, 0.6481], ["La", 0.6192, 0.9223, 0.6641], ["O", 0.6797, 0.8283, 0.9609], ["Ga", 0.8378, 0.8401, 0.9404], ["Ga", 0.2504, 0.8055, 0.6997], ["O", 0.9807, 0.5115, 0.9627], ["O", 0.049, 0.6533, 0.9109], ["O", 0.5688, 0.2584, 0.7885], ["Ga", 0.0126, 0.6823, 0.9478], ["La", 0.2663, 0.4021, 0.8689], ["La", 0.7025, 0.7375, 0.7229], ["O", 0.9173, 0.2367, 0.7321], ["O", 0.3853, 0.9117, 0.875], ["O", 0.6521, 0.0814, 0.7451], ["Ga", 0.5655, 0.0375, 0.8875], ["O", 0.5605, 0.171, 0.9102], ["Ga", 0.6058, 0.3611, 0.8662], ["O", 0.5544, 0.9013, 0.9128], ["O", 0.868, 0.4126, 0.8479], ["O", 0.3617, 0.296, 0.7505], ["La", 0.9232, 0.6397, 0.871], ["O", 0.3069, 0.1547, 0.6362], ["La", 0.7693, 0.5051, 0.7956], ["O", 0.1761, 0.3603, 0.9632], ["Ga", 0.4686, 0.2119, 0.7544], ["O", 0.3597, 0.3114, 0.686], ["O", 0.4917, 0.0094, 0.6379], ["O", 0.5595, 0.6862, 0.6822], ["O", 0.635, 0.7914, 0.8534], ["O", 0.851, 0.4284, 0.7135], ["O", 0.1411, 0.6198, 0.6893], ["O", 0.4902, 0.4858, 0.6355], ["O", 0.1886, 0.7537, 0.7385], ["O", 0.3363, 0.669, 0.9618], ["O", 0.6464, 0.3235, 0.961], ["La", 0.055, 0.1745, 0.9321], ["La", 0.3069, 0.7405, 0.9149], ["Ga", 0.1042, 0.8583, 0.8192], ["O", 0.2475, 0.9698, 0.6929], ["La", 0.8537, 0.9539, 0.8711], ["O", 0.8062, 0.7443, 0.9046], ["La", 0.2779, 0.0839, 0.868], ["O", 0.4527, 0.3617, 0.8828], ["Ga", 0.8678, 0.8941, 0.791], ["O", 0.4316, 0.8481, 0.7002], ["O", 0.8499, 0.9542, 0.7549], ["O", 0.9922, 0.9755, 0.9607], ["O", 0.1306, 0.1494, 0.8892], ["O", 0.6854, 0.5268, 0.8433], ["O", 0.9011, 0.4077, 0.7796], ["O", 0.2398, 0.2086, 0.8319], ["Ga", 0.3358, 0.5108, 0.9508], ["La", 0.9336, 0.6026, 0.669], ["O", 0.0037, 0.6657, 0.8186], ["O", 0.4893, 0.5004, 0.9625], ["La", 0.0854, 0.5031, 0.8174], ["O", 0.1002, 0.8211, 0.6398], ["O", 0.0384, 0.9046, 0.7878], ["O", 0.4302, 0.5472, 0.8259], ["O", 0.2966, 0.9564, 0.8217], ["Ga", 0.6751, 0.9799, 0.9431], ["O", 0.9044, 0.0444, 0.8138], ["La", 0.5971, 0.5321, 0.9189], ["O", 0.9763, 0.3102, 0.9011], ["La", 0.4676, 0.1445, 0.6716], ["O", 0.8031, 0.645, 0.6359], ["O", 0.5588, 0.9945, 0.8028], ["O", 0.8319, 0.99, 0.9185], ["La", 0.0489, 0.9642, 0.6689], ["O", 0.1222, 0.3324, 0.7876], ["O", 0.9639, 0.7994, 0.7016], ["Ga", 0.7453, 0.2245, 0.7189], ["O", 0.8444, 0.6781, 0.9588], ["O", 0.6999, 0.5513, 0.6873], ["O", 0.9556, 0.4409, 0.6383], ["O", 0.3408, 0.1565, 0.9585], ["O", 0.5157, 0.6981, 0.7509], ["La", 0.8303, 0.3524, 0.9298], ["O", 0.5233, 0.0088, 0.9616], ["Ga", 0.889, 0.2773, 0.8661], ["La", 0.1284, 0.9303, 0.7417], ["O", 0.7334, 0.099, 0.8678], ["O", 0.3619, 0.5391, 0.912], ["O", 0.5767, 0.261, 0.7212], ["O", 0.7076, 0.1749, 0.6816], ["O", 0.2371, 0.4441, 0.7245], ["Ga", 0.6467, 0.6322, 0.6544], ["O", 0.6977, 0.8091, 0.6342], ["O", 0.1785, 0.821, 0.9601], ["O", 0.0342, 0.2883, 0.8435], ["O", 0.0388, 0.8874, 0.854], ["O", 0.3547, 0.0259, 0.7574], ["Ga", 0.478, 0.1023, 0.8128], ["O", 0.3678, 0.6972, 0.6371], ["O", 0.702, 0.5457, 0.7505], ["O", 0.1019, 0.1167, 0.7151], ["O", 0.8192, 0.1551, 0.9592], ["O", 0.6591, 0.312, 0.6375], ["O", 0.8137, 0.1272, 0.6337], ["Ga", 0.2607, 0.2927, 0.7189], ["La", 0.7918, 0.1579, 0.7835], ["Ga", 0.3325, 0.3235, 0.6483], ["O", 0.7335, 0.4488, 0.8963], ["Ga", 0.6177, 0.6447, 0.833], ["O", 0.5256, 0.191, 0.8484], ["La", 0.4219, 0.7875, 0.8356], ["Ga", 0.696, 0.4524, 0.7184], ["La", 0.4371, 0.8602, 0.7551], ["La", 0.3743, 0.4988, 0.7764], ["Ga", 0.0887, 0.2002, 0.8154]]}, "structure_after_r2scan": {"lattice_angstrom": [[9.567, 5.524, 0.0], [-9.567, 5.524, 0.0], [0.0, 0.0, 46.932]], "sites_fractional": [["Ga", 0.9943, 0.4925, 0.5991], ["Ga", 0.1583, 0.8302, 0.6021], ["Ga", 0.9967, 0.9965, 0.5891], ["Ga", 0.1658, 0.3364, 0.5993], ["Ga", 0.3362, 0.6722, 0.599], ["Ga", 0.3308, 0.1588, 0.5971], ["Ga", 0.4974, 0.4991, 0.5956], ["Ga", 0.6664, 0.8263, 0.5966], ["Ga", 0.4995, 0.9995, 0.5996], ["Ga", 0.6637, 0.3311, 0.5985], ["Ga", 0.827, 0.6618, 0.5972], ["Ga", 0.8304, 0.1603, 0.5955], ["N", 0.1615, 0.6647, 0.5866], ["N", 0.3272, 0.9914, 0.5853], ["N", 0.1654, 0.1669, 0.5845], ["N", 0.3306, 0.501, 0.5841], ["N", 0.5038, 0.8363, 0.5841], ["N", 0.496, 0.3289, 0.5843], ["N", 0.6629, 0.6606, 0.5822], ["N", 0.8302, 0.9952, 0.5821], ["N", 0.6643, 0.1654, 0.5836], ["N", 0.8313, 0.4967, 0.5842], ["N", 0.9954, 0.8285, 0.5835], ["N", 1.0, 0.3304, 0.5842], ["Ga", 0.1658, 0.6665, 0.5441], ["Ga", 0.3325, 0.9976, 0.5434], ["Ga", 0.1688, 0.1695, 0.5419], ["Ga", 0.3329, 0.501, 0.5428], ["Ga", 0.5002, 0.8342, 0.5429], ["Ga", 0.5006, 0.3331, 0.5426], ["Ga", 0.6664, 0.666, 0.5416], ["Ga", 0.8309, 0.9994, 0.5409], ["Ga", 0.6652, 0.1663, 0.5427], ["Ga", 0.8331, 0.4989, 0.5429], ["Ga", 1.0, 0.8302, 0.5418], ["Ga", 0.0007, 0.334, 0.5427], ["N", 0.0, 0.5, 0.5289], ["N", 0.1667, 0.8333, 0.5289], ["N", 0.0, 0.0, 0.5289], ["N", 0.1667, 0.3333, 0.5289], ["N", 0.3333, 0.6667, 0.5289], ["N", 0.3333, 0.1667, 0.5289], ["N", 0.5, 0.5, 0.5289], ["N", 0.6667, 0.8333, 0.5289], ["N", 0.5, 0.0, 0.5289], ["N", 0.6667, 0.3333, 0.5289], ["N", 0.8333, 0.6667, 0.5289], ["N", 0.8333, 0.1667, 0.5289], ["Ga", 0.0, 0.5, 0.4872], ["Ga", 0.1667, 0.8333, 0.4872], ["Ga", 0.0, 0.0, 0.4872], ["Ga", 0.1667, 0.3333, 0.4872], ["Ga", 0.3333, 0.6667, 0.4872], ["Ga", 0.3333, 0.1667, 0.4872], ["Ga", 0.5, 0.5, 0.4872], ["Ga", 0.6667, 0.8333, 0.4872], ["Ga", 0.5, 0.0, 0.4872], ["Ga", 0.6667, 0.3333, 0.4872], ["Ga", 0.8333, 0.6667, 0.4872], ["Ga", 0.8333, 0.1667, 0.4872], ["N", 0.1667, 0.6667, 0.4735], ["N", 0.3333, 1.0, 0.4735], ["N", 0.1667, 0.1667, 0.4735], ["N", 0.3333, 0.5, 0.4735], ["N", 0.5, 0.8333, 0.4735], ["N", 0.5, 0.3333, 0.4735], ["N", 0.6667, 0.6667, 0.4735], ["N", 0.8333, 1.0, 0.4735], ["N", 0.6667, 0.1667, 0.4735], ["N", 0.8333, 0.5, 0.4735], ["N", 0.0, 0.8333, 0.4735], ["N", 1.0, 0.3333, 0.4735], ["Ga", 0.1667, 0.6667, 0.4318], ["Ga", 0.3333, 1.0, 0.4318], ["Ga", 0.1667, 0.1667, 0.4318], ["Ga", 0.3333, 0.5, 0.4318], ["Ga", 0.5, 0.8333, 0.4318], ["Ga", 0.5, 0.3333, 0.4318], ["Ga", 0.6667, 0.6667, 0.4318], ["Ga", 0.8333, 1.0, 0.4318], ["Ga", 0.6667, 0.1667, 0.4318], ["Ga", 0.8333, 0.5, 0.4318], ["Ga", 0.0, 0.8333, 0.4318], ["Ga", 1.0, 0.3333, 0.4318], ["N", 0.0, 0.5, 0.4182], ["N", 0.1667, 0.8333, 0.4182], ["N", 0.0, 0.0, 0.4182], ["N", 0.1667, 0.3333, 0.4182], ["N", 0.3333, 0.6667, 0.4182], ["N", 0.3333, 0.1667, 0.4182], ["N", 0.5, 0.5, 0.4182], ["N", 0.6667, 0.8333, 0.4182], ["N", 0.5, 0.0, 0.4182], ["N", 0.6667, 0.3333, 0.4182], ["N", 0.8333, 0.6667, 0.4182], ["N", 0.8333, 0.1667, 0.4182], ["Ga", 0.0, 0.5, 0.3765], ["Ga", 0.1667, 0.8333, 0.3765], ["Ga", 0.0, 0.0, 0.3765], ["Ga", 0.1667, 0.3333, 0.3765], ["Ga", 0.3333, 0.6667, 0.3765], ["Ga", 0.3333, 0.1667, 0.3765], ["Ga", 0.5, 0.5, 0.3765], ["Ga", 0.6667, 0.8333, 0.3765], ["Ga", 0.5, 0.0, 0.3765], ["Ga", 0.6667, 0.3333, 0.3765], ["Ga", 0.8333, 0.6667, 0.3765], ["Ga", 0.8333, 0.1667, 0.3765], ["N", 0.1667, 0.6667, 0.3628], ["N", 0.3333, 1.0, 0.3628], ["N", 0.1667, 0.1667, 0.3628], ["N", 0.3333, 0.5, 0.3628], ["N", 0.5, 0.8333, 0.3628], ["N", 0.5, 0.3333, 0.3628], ["N", 0.6667, 0.6667, 0.3628], ["N", 0.8333, 1.0, 0.3628], ["N", 0.6667, 0.1667, 0.3628], ["N", 0.8333, 0.5, 0.3628], ["N", 0.0, 0.8333, 0.3628], ["N", 1.0, 0.3333, 0.3628], ["H", 0.3333, 1.0, 0.3411], ["H", 0.1667, 0.1667, 0.3411], ["H", 0.3333, 0.5, 0.3411], ["H", 0.5, 0.8333, 0.3411], ["H", 0.6667, 0.6667, 0.3411], ["H", 0.6667, 0.1667, 0.3411], ["H", 0.8333, 0.5, 0.3411], ["H", 0.0, 0.8333, 0.3411], ["H", 1.0, 0.3333, 0.3411], ["Ga", 0.0026, 0.5048, 0.0013], ["Ga", 0.1749, 0.8399, 0.9996], ["Ga", 0.0025, 0.9992, 0.9999], ["Ga", 0.1711, 0.3404, 0.0024], ["Ga", 0.3355, 0.6745, 0.0007], ["Ga", 0.336, 0.1689, 0.9979], ["Ga", 0.5031, 0.5015, 0.0019], ["Ga", 0.6704, 0.8333, 0.0003], ["Ga", 0.5055, 0.0032, 0.0008], ["Ga", 0.6675, 0.3373, 0.0008], ["Ga", 0.8377, 0.6703, 0.9997], ["Ga", 0.8335, 0.1684, 0.9995], ["N", 0.1692, 0.6704, 0.0145], ["N", 0.3391, 0.0048, 0.0136], ["N", 0.1695, 0.1692, 0.0127], ["N", 0.3382, 0.5073, 0.0147], ["N", 0.5058, 0.837, 0.0138], ["N", 0.4996, 0.334, 0.0142], ["N", 0.6718, 0.669, 0.0137], ["N", 0.8363, 0.0028, 0.0134], ["N", 0.6709, 0.1717, 0.0142], ["N", 0.8338, 0.5036, 0.014], ["N", 0.0044, 0.8348, 0.0138], ["N", 0.9999, 0.3353, 0.0135], ["Ga", 0.1672, 0.6675, 0.0555], ["Ga", 0.334, 0.0008, 0.055], ["Ga", 0.1675, 0.1664, 0.0548], ["Ga", 0.3342, 0.5015, 0.0558], ["Ga", 0.5009, 0.8339, 0.0553], ["Ga", 0.4994, 0.3326, 0.0553], ["Ga", 0.6679, 0.6672, 0.0554], ["Ga", 0.8339, 0.0007, 0.055], ["Ga", 0.6674, 0.1674, 0.0554], ["Ga", 0.8329, 0.5006, 0.0554], ["Ga", 0.0007, 0.8333, 0.0551], ["Ga", 0.9992, 0.3332, 0.0553], ["N", 0.0, 0.5, 0.069], ["N", 0.1667, 0.8333, 0.069], ["N", 0.0, 0.0, 0.069], ["N", 0.1667, 0.3333, 0.069], ["N", 0.3333, 0.6667, 0.069], ["N", 0.3333, 0.1667, 0.069], ["N", 0.5, 0.5, 0.069], ["N", 0.6667, 0.8333, 0.069], ["N", 0.5, 0.0, 0.069], ["N", 0.6667, 0.3333, 0.069], ["N", 0.8333, 0.6667, 0.069], ["N", 0.8333, 0.1667, 0.069], ["Ga", 0.0, 0.5, 0.1107], ["Ga", 0.1667, 0.8333, 0.1107], ["Ga", 0.0, 0.0, 0.1107], ["Ga", 0.1667, 0.3333, 0.1107], ["Ga", 0.3333, 0.6667, 0.1107], ["Ga", 0.3333, 0.1667, 0.1107], ["Ga", 0.5, 0.5, 0.1107], ["Ga", 0.6667, 0.8333, 0.1107], ["Ga", 0.5, 0.0, 0.1107], ["Ga", 0.6667, 0.3333, 0.1107], ["Ga", 0.8333, 0.6667, 0.1107], ["Ga", 0.8333, 0.1667, 0.1107], ["N", 0.1667, 0.6667, 0.1243], ["N", 0.3333, 1.0, 0.1243], ["N", 0.1667, 0.1667, 0.1243], ["N", 0.3333, 0.5, 0.1243], ["N", 0.5, 0.8333, 0.1243], ["N", 0.5, 0.3333, 0.1243], ["N", 0.6667, 0.6667, 0.1243], ["N", 0.8333, 1.0, 0.1243], ["N", 0.6667, 0.1667, 0.1243], ["N", 0.8333, 0.5, 0.1243], ["N", 0.0, 0.8333, 0.1243], ["N", 1.0, 0.3333, 0.1243], ["Ga", 0.1667, 0.6667, 0.166], ["Ga", 0.3333, 1.0, 0.166], ["Ga", 0.1667, 0.1667, 0.166], ["Ga", 0.3333, 0.5, 0.166], ["Ga", 0.5, 0.8333, 0.166], ["Ga", 0.5, 0.3333, 0.166], ["Ga", 0.6667, 0.6667, 0.166], ["Ga", 0.8333, 1.0, 0.166], ["Ga", 0.6667, 0.1667, 0.166], ["Ga", 0.8333, 0.5, 0.166], ["Ga", 0.0, 0.8333, 0.166], ["Ga", 1.0, 0.3333, 0.166], ["N", 0.0, 0.5, 0.1797], ["N", 0.1667, 0.8333, 0.1797], ["N", 0.0, 0.0, 0.1797], ["N", 0.1667, 0.3333, 0.1797], ["N", 0.3333, 0.6667, 0.1797], ["N", 0.3333, 0.1667, 0.1797], ["N", 0.5, 0.5, 0.1797], ["N", 0.6667, 0.8333, 0.1797], ["N", 0.5, 0.0, 0.1797], ["N", 0.6667, 0.3333, 0.1797], ["N", 0.8333, 0.6667, 0.1797], ["N", 0.8333, 0.1667, 0.1797], ["Ga", 0.0, 0.5, 0.2214], ["Ga", 0.1667, 0.8333, 0.2214], ["Ga", 0.0, 0.0, 0.2214], ["Ga", 0.1667, 0.3333, 0.2214], ["Ga", 0.3333, 0.6667, 0.2214], ["Ga", 0.3333, 0.1667, 0.2214], ["Ga", 0.5, 0.5, 0.2214], ["Ga", 0.6667, 0.8333, 0.2214], ["Ga", 0.5, 0.0, 0.2214], ["Ga", 0.6667, 0.3333, 0.2214], ["Ga", 0.8333, 0.6667, 0.2214], ["Ga", 0.8333, 0.1667, 0.2214], ["N", 0.1667, 0.6667, 0.235], ["N", 0.3333, 1.0, 0.235], ["N", 0.1667, 0.1667, 0.235], ["N", 0.3333, 0.5, 0.235], ["N", 0.5, 0.8333, 0.235], ["N", 0.5, 0.3333, 0.235], ["N", 0.6667, 0.6667, 0.235], ["N", 0.8333, 1.0, 0.235], ["N", 0.6667, 0.1667, 0.235], ["N", 0.8333, 0.5, 0.235], ["N", 0.0, 0.8333, 0.235], ["N", 1.0, 0.3333, 0.235], ["H", 0.3333, 1.0, 0.2567], ["H", 0.1667, 0.1667, 0.2567], ["H", 0.3333, 0.5, 0.2567], ["H", 0.5, 0.8333, 0.2567], ["H", 0.6667, 0.6667, 0.2567], ["H", 0.6667, 0.1667, 0.2567], ["H", 0.8333, 0.5, 0.2567], ["H", 0.0, 0.8333, 0.2567], ["H", 1.0, 0.3333, 0.2567], ["O", 0.8453, 0.9838, 0.6937], ["La", 0.0846, 0.512, 0.7387], ["O", 0.754, 0.7413, 0.8009], ["Ga", 0.9395, 0.0971, 0.7238], ["O", 0.2588, 0.6321, 0.8612], ["O", 0.3206, 0.6929, 0.7927], ["La", 0.3219, 0.5708, 0.6735], ["Ga", 0.5039, 0.162, 0.9475], ["O", 0.1946, 0.3475, 0.6387], ["Ga", 0.8086, 0.2836, 0.6486], ["La", 0.6378, 0.9373, 0.6651], ["O", 0.6883, 0.8371, 0.9605], ["Ga", 0.8493, 0.8529, 0.9401], ["Ga", 0.2718, 0.8251, 0.7002], ["O", 0.9869, 0.5196, 0.9626], ["O", 0.0656, 0.6719, 0.9109], ["O", 0.5916, 0.2856, 0.7887], ["Ga", 0.022, 0.6915, 0.9477], ["La", 0.2866, 0.422, 0.8685], ["La", 0.7205, 0.7564, 0.7227], ["O", 0.9366, 0.2559, 0.7326], ["O", 0.3988, 0.9338, 0.8753], ["O", 0.6734, 0.1068, 0.7466], ["Ga", 0.5803, 0.0566, 0.8875], ["O", 0.5716, 0.1858, 0.9108], ["Ga", 0.6265, 0.3841, 0.8655], ["O", 0.5671, 0.9162, 0.9119], ["O", 0.8842, 0.4344, 0.8472], ["O", 0.3907, 0.3304, 0.7508], ["La", 0.9399, 0.6624, 0.8717], ["O", 0.3193, 0.1605, 0.6367], ["La", 0.793, 0.5336, 0.796], ["O", 0.1858, 0.3702, 0.9634], ["Ga", 0.4893, 0.2377, 0.7548], ["O", 0.3721, 0.3216, 0.6863], ["O", 0.5037, 0.0146, 0.6382], ["O", 0.5681, 0.6977, 0.6823], ["O", 0.6593, 0.8198, 0.8526], ["O", 0.8704, 0.4472, 0.713], ["O", 0.1638, 0.6417, 0.689], ["O", 0.4961, 0.4951, 0.6358], ["O", 0.2107, 0.7741, 0.7388], ["O", 0.3411, 0.6774, 0.9614], ["O", 0.6542, 0.333, 0.9614], ["La", 0.0668, 0.1891, 0.932], ["La", 0.318, 0.7481, 0.9123], ["Ga", 0.1228, 0.8846, 0.8201], ["O", 0.2595, 0.9845, 0.6931], ["La", 0.8741, 0.9797, 0.8705], ["O", 0.819, 0.7574, 0.9046], ["La", 0.2994, 0.1075, 0.8685], ["O", 0.4725, 0.3815, 0.8826], ["Ga", 0.886, 0.9178, 0.7905], ["O", 0.4603, 0.8981, 0.7005], ["O", 0.8719, 0.9645, 0.7533], ["O", 0.0007, 0.9876, 0.9608], ["O", 0.1527, 0.1741, 0.8899], ["O", 0.7059, 0.5515, 0.8435], ["O", 0.9258, 0.4376, 0.78], ["O", 0.256, 0.2309, 0.832], ["Ga", 0.3453, 0.5218, 0.9506], ["La", 0.9522, 0.6242, 0.6692], ["O", 0.0243, 0.6917, 0.8197], ["O", 0.4966, 0.509, 0.9627], ["La", 0.1098, 0.5332, 0.8183], ["O", 0.1046, 0.8342, 0.6392], ["O", 0.0565, 0.9272, 0.7884], ["O", 0.4512, 0.5703, 0.8267], ["O", 0.3149, 0.984, 0.8223], ["Ga", 0.6842, 0.9892, 0.9426], ["O", 0.9242, 0.0739, 0.8116], ["La", 0.612, 0.5449, 0.9197], ["O", 0.989, 0.3268, 0.9012], ["La", 0.4815, 0.1497, 0.673], ["O", 0.8058, 0.6437, 0.6355], ["O", 0.577, 0.0215, 0.8035], ["O", 0.8444, 0.0032, 0.9183], ["La", 0.0688, 0.9877, 0.6699], ["O", 0.1506, 0.3679, 0.7878], ["O", 0.9793, 0.8168, 0.7016], ["Ga", 0.7648, 0.2441, 0.7193], ["O", 0.8517, 0.6871, 0.9587], ["O", 0.7165, 0.57, 0.6876], ["O", 0.9642, 0.4542, 0.6384], ["O", 0.3491, 0.1651, 0.9588], ["O", 0.5349, 0.7253, 0.7504], ["La", 0.8368, 0.3591, 0.9299], ["O", 0.5312, 0.0171, 0.9616], ["Ga", 0.9061, 0.3008, 0.8658], ["La", 0.1426, 0.9453, 0.7423], ["O", 0.75, 0.1218, 0.8682], ["O", 0.3757, 0.5507, 0.9121], ["O", 0.5958, 0.2816, 0.7213], ["O", 0.7247, 0.1896, 0.6822], ["O", 0.2551, 0.4631, 0.7235], ["Ga", 0.6561, 0.6407, 0.6549], ["O", 0.7021, 0.8144, 0.634], ["O", 0.1818, 0.8336, 0.9609], ["O", 0.0513, 0.3116, 0.8433], ["O", 0.056, 0.9118, 0.8548], ["O", 0.3706, 0.0531, 0.758], ["Ga", 0.4942, 0.1282, 0.8127], ["O", 0.3646, 0.7006, 0.6366], ["O", 0.7279, 0.571, 0.7503], ["O", 0.1227, 0.1364, 0.7171], ["O", 0.8261, 0.1633, 0.9593], ["O", 0.6649, 0.316, 0.6377], ["O", 0.8262, 0.1402, 0.634], ["Ga", 0.2815, 0.3128, 0.7199], ["La", 0.8075, 0.1887, 0.7855], ["Ga", 0.3443, 0.3286, 0.6485], ["O", 0.7507, 0.4639, 0.8963], ["Ga", 0.6387, 0.6694, 0.8332], ["O", 0.5458, 0.213, 0.8485], ["La", 0.4456, 0.8159, 0.836], ["Ga", 0.7163, 0.4722, 0.7186], ["La", 0.4582, 0.8884, 0.756], ["La", 0.4003, 0.5294, 0.777], ["Ga", 0.1096, 0.2286, 0.8146]]}, "definitions": "The barrier for holes is the channel's valence edge less the insulator's, and that for electrons is the insulator's conduction edge less the channel's. By our own rule, the glass's valence edge passes over one filled level for every 20 anions, which in oxides usually puts it 0.2 to 0.7 eV under the highest, and with nitrogen can put it further. Its conduction edge passes over up to as many empty levels that are spread over fewer than ten atoms.", "run_times": ["r²SCAN and HSE06 on the channel's crystal (4 atoms): 11 s on 16 vCPUs (Intel Xeon).", "melt, quench and vibrations of the glass with PET-MAD, 6 runs (105 atoms): 1,977 to 2,139 s each on 4 vCPUs (AMD EPYC).", "r²SCAN relaxation of the glass in the DFT code, 6 runs (105 atoms): 121 to 1,697 s each on 16 vCPUs (AMD EPYC).", "levels of the glass in the DFT code, once with HSE06 and twice with dielectric-dependent PBE0, 6 runs (105 atoms): 342 to 593 s each on 16 vCPUs (AMD EPYC, Intel Xeon).", "melt and quench of the insulator on the channel with PET-MAD, 10 runs (287 atoms): 751 to 4,426 s each on 16 vCPUs (AMD EPYC, Intel Xeon).", "r²SCAN relaxation of the stack in the DFT code, 10 runs (377 atoms): 345 to 1,064 s each on 16 vCPUs (AMD EPYC, Intel Xeon)."]}